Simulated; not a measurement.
{"formula": "Ba5AlIr2O11", "space_group": "Pnma", "property": "electric field gradients and quadrupole couplings", "method": {"name": "r²SCAN", "program": "dft", "known_error": "These runs use the DFT code's usual PAW data, as the ground state did."}, "notes": ["The gradients are for atoms at rest. Vzz is the tensor's principal value of largest size. A coupling is the size of eQVzz/h, for the isotope's tabulated quadrupole moment Q (Stone, IAEA, INDC(NDS)-0833, 2021). A site's number counts its element's sites in the structure's order.", "Spin–orbit coupling is left out, which can move the gradients at and beside Ir. In our tests it moved some heavy elements' by next to nothing, and Bi's in Bi₂Se₃ by over half.", "The gradients are those of the magnetic state, whose order, uneven filling of the orbitals or slight distortion can give a site a gradient or an asymmetry that the structure's symmetry forbids. Where it makes a site's atoms differ, the largest is given. An NQR line leaves out the hyperfine field of that order, which would split it.", "The gradient at Ir depends on how its open d shell is filled, which spin–orbit coupling, left out here, can change. In our tests on four salts of Fe with nearly degenerate d orbitals, the splittings were mostly 1.6 to 3 times too large.", "The remaining notes are on the crystal's structure and ground state.", "The magnetic orders were compared without spin–orbit coupling, which is strong on Ir, and can change which is lowest.", "r²SCAN can choose the wrong magnetic order, or give one to a crystal that really has none."], "caution": "Some of these results are doubtful; see the notes after them.", "values": {"sites": {"Ba1": {"Vzz_1e21_V_per_m2": 7.54, "asymmetry": 0.29, "isotope": "137Ba", "quadrupole_coupling_size_MHz": 43.0, "highest_NQR_line_MHz": 21.8}, "Ba2": {"Vzz_1e21_V_per_m2": 11.4, "asymmetry": 0.17, "isotope": "137Ba", "quadrupole_coupling_size_MHz": 65.2, "highest_NQR_line_MHz": 32.7}, "Ba3": {"Vzz_1e21_V_per_m2": -2.46, "asymmetry": 0.68, "isotope": "137Ba", "quadrupole_coupling_size_MHz": 14.0, "highest_NQR_line_MHz": 7.52}, "Ba4": {"Vzz_1e21_V_per_m2": -18.0, "asymmetry": 0.37, "isotope": "137Ba", "quadrupole_coupling_size_MHz": 103, "highest_NQR_line_MHz": 52.4}, "Ba5": {"Vzz_1e21_V_per_m2": 2.47, "asymmetry": 0.66, "isotope": "137Ba", "quadrupole_coupling_size_MHz": 14.1, "highest_NQR_line_MHz": 7.53}, "Al": {"Vzz_1e21_V_per_m2": -2.28, "asymmetry": 0.56, "isotope": "27Al", "quadrupole_coupling_size_MHz": 8.07, "highest_NQR_line_MHz": 2.3}, "Ir1": {"Vzz_1e21_V_per_m2": 31.0, "asymmetry": 0.36, "Vzz_axis": "at 45° to its shortest bond (to O)", "isotope": "191Ir", "quadrupole_coupling_size_MHz": 612, "highest_NQR_line_MHz": 313}, "Ir2": {"Vzz_1e21_V_per_m2": 37.9, "asymmetry": 0.5, "Vzz_axis": "at 62° to its shortest bond (to O)", "isotope": "191Ir", "quadrupole_coupling_size_MHz": 747, "highest_NQR_line_MHz": 389}, "O1": {"Vzz_1e21_V_per_m2": 11.3, "asymmetry": 0.47, "isotope": "17O", "quadrupole_coupling_size_MHz": 6.97, "highest_NQR_line_MHz": 2.01}, "O2": {"Vzz_1e21_V_per_m2": -0.95, "asymmetry": 0.89, "isotope": "17O", "quadrupole_coupling_size_MHz": 0.586, "highest_NQR_line_MHz": 0.158}, "O3": {"Vzz_1e21_V_per_m2": 0.91, "asymmetry": 0.54, "isotope": "17O", "quadrupole_coupling_size_MHz": 0.563, "highest_NQR_line_MHz": 0.161}, "O4": {"Vzz_1e21_V_per_m2": 8.87, "asymmetry": 0.89, "isotope": "17O", "quadrupole_coupling_size_MHz": 5.49, "highest_NQR_line_MHz": 1.48}, "O5": {"Vzz_1e21_V_per_m2": -10.8, "asymmetry": 0.13, "isotope": "17O", "quadrupole_coupling_size_MHz": 6.67, "highest_NQR_line_MHz": 1.99}, "O6": {"Vzz_1e21_V_per_m2": -8.47, "asymmetry": 0.28, "isotope": "17O", "quadrupole_coupling_size_MHz": 5.24, "highest_NQR_line_MHz": 1.55}, "O7": {"Vzz_1e21_V_per_m2": 9.04, "asymmetry": 0.35, "isotope": "17O", "quadrupole_coupling_size_MHz": 5.59, "highest_NQR_line_MHz": 1.64}, "O8": {"Vzz_1e21_V_per_m2": 8.89, "asymmetry": 0.21, "isotope": "17O", "quadrupole_coupling_size_MHz": 5.5, "highest_NQR_line_MHz": 1.64}}}, "structure": {"cell": {"a": 18.73, "b": 5.75, "c": 11.14}, "sites": [["Ba", "4c", 0.0266, 0.25, 0.1045], ["Ba", "4c", 0.0754, 0.25, 0.4699], ["Ba", "4c", 0.248, 0.25, 0.8692], ["Ba", "4c", 0.3268, 0.25, 0.5426], ["Ba", "4c", 0.3609, 0.25, 0.1863], ["Al", "4c", 0.1876, 0.25, 0.2349], ["Ir", "4c", 0.0622, 0.25, 0.7867], ["Ir", "4c", 0.4368, 0.25, 0.7923], ["O", "4c", 0.1496, 0.25, 0.6863], ["O", "4c", 0.2275, 0.25, 0.0938], ["O", "4c", 0.247, 0.25, 0.3542], ["O", "4c", 0.3977, 0.25, 0.9537], ["O", "4c", 0.4689, 0.25, 0.615], ["O", "8d", 0.0147, 0.0177, 0.6711], ["O", "8d", 0.1005, 0.0161, 0.8909], ["O", "8d", 0.1345, -0.0017, 0.246]], "relaxed_in": "r²SCAN", "starting_structure": "a measured one from the Crystallography Open Database"}, "ground_state": {"method": "r²SCAN", "program": "dft", "energy_above_hull_meV_per_atom": 0, "magnetic_order": "antiferromagnetic"}, "notes_on_the_results": {"notes": ["By Löwdin's projections in the DFT code, Ir1's d orbitals hold 6.88 electrons, and dxy + dx²−y² − (dxz + dyz)/2 − dz² is +0.46, with z along the axis of Vzz; Ir2's d orbitals hold 7.01 electrons, and dxy + dx²−y² − (dxz + dyz)/2 − dz² is +0.48, with z along the axis of Vzz. These counts move charge from anions to cations, so they compare only between sites with like neighbours, and to about 0.03 electron. A positive imbalance makes Vzz more positive, but uneven p orbitals, which aren't counted, often outweigh it.", "The gradient at Ir1 and Ir2 is less sure than the known error says.", "Where the asymmetry is near 1, Vzz's sign and axis say little.", "The remaining notes are on the crystal's structure and ground state.", "Without a U, the gap in r²SCAN of a compound with moments on an open d shell can be several times too narrow.", "We don't give the band gap with spin–orbit coupling, which is in doubt."]}, "run_times": {"this_property": ["r²SCAN single point with electric field gradients (152 atoms, 36 k-points, spin-polarised): 13 min on 16 vCPUs (Intel Xeon).", "r²SCAN single point (152 atoms, 36 k-points, spin-polarised): 14 min on 32 vCPUs (AMD EPYC).", "Together these used 11 vCPU-hours."]}}